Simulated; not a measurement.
{"formula": "Co2Rh3Pt2", "space_group": "Cmmm", "property": "magnetic ground state among collinear orders", "method": {"name": "r²SCAN", "program": "dft", "known_error": "On metals of V to Ni other than oxides and halides in our tests, it told rightly whether a magnet has a net moment or is an antiferromagnet in 82 of 96, made strong magnets' net moments 14% too large on average, and gave moments to 13 of 22 that have no magnetic order. Its competing phases and elements may have used any of our builds. Put on one zero, their energies agreed within 0.13 meV per atom in nine of ten, but about one magnetic run in fifty ended in another state."}, "notes": ["The moments are spins alone, and a site's is that within a sphere whose radius is about 0.4 of its atom's shortest bond.", "A label such as Rh2 counts that element's sites, in the structure's order.", "The values with spin–orbit coupling rest on a further run, with no atom moved and the spins started along c. All the others leave it out.", "r²SCAN puts the magnetic metals Cr, Fe and Co too low in energy beside many of their compounds, so one that has been made can seem unstable, most of all where that element is among its competing phases.", "Plain r²SCAN's moments in the antiferromagnetic metals that we tested were about right where the measured ones are large, but 1 to 2 μB too high where those are about 2 μB or less. Plain r²SCAN also gives moments, small or large, to many metals that have no magnetic order."], "caution": "Some of these results are doubtful; see the notes after them.", "structure": {"cell": {"a": 2.691, "b": 26.559, "c": 2.698}, "sites": [["Co", "4i", 0, 0.138, 0], ["Rh", "2a", 0, 0, 0], ["Rh", "4j", 0, 0.4281, 0.5], ["Pt", "4j", 0, 0.2949, 0.5]], "relaxed_in": "r²SCAN", "starting_structure": "a calculated one from the Alexandria database"}, "values": {"magnetic_order": "antiferromagnetic", "kind_of_order_is_decided_in_this_method": true, "net_moment_μB_per_formula_unit": 0.0, "site_moments_μB": {"Co": [2.27, -2.27], "Rh2": [0.67, -0.67], "Pt": [0.33, -0.33]}, "with_spin_orbit": {"sizes_of_spin_moments_μB": {"Co": 2.26, "Rh": {"from": 0.0, "to": 0.66}, "Pt": 0.33}}, "without_it_on_the_same_k_points": {"sizes_of_spin_moments_μB": {"Co": 2.27, "Rh": {"from": 0.0, "to": 0.68}, "Pt": 0.34}}, "list_of_orders": [{"order": "spins opposed in none of the Co–Co pairs at 2.69 Å, all at 6.11 Å and all at 7.32 Å", "energy_meV_per_magnetic_atom": -8.4}, {"order": "the ground state's order (spins opposed in none of the Co–Co pairs at 2.69 Å, none at 6.11 Å and all at 7.32 Å)", "energy_meV_per_magnetic_atom": -8.3}, {"order": "spins opposed in none of the Co–Co pairs at 2.69 Å, all at 6.11 Å and none at 7.32 Å", "energy_meV_per_magnetic_atom": -7.0}, {"order": "parallel spins", "energy_meV_per_magnetic_atom": 0}, {"order": "spins opposed in all of the Co–Co pairs at 2.69 Å, half at 6.11 Å and none at 7.32 Å", "energy_meV_per_magnetic_atom": 151}]}, "ground_state": {"method": "r²SCAN", "program": "dft", "energy_above_hull_meV_per_atom": 73}, "notes_on_the_results": {"notes": ["By their coarse meshes of k-points, the list's energies can be several meV off.", "Spins are parallel out to 7.19 Å, and opposed in all of the Co–Co pairs at 7.33 Å and in none at 7.62 Å. The spins form (010) layers 6.0 to 7.3 Å apart, two up and two down.", "This is the lowest state found from 15 collinear starts. The list's distances and energies, per Co, are from rougher runs with fewer k-points, on the structure relaxed from parallel spins. With the two compared states relaxed and with the full k-points, this state lies 11.7 meV per Co below parallel spins. The order that is lowest in the list has no final run to set against this one, so the pattern of the opposed spins is in doubt. The list leaves out further states, from +82 up."]}}